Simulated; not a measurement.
{"what": "The least recoil energy that knocks Hf(OH₂) off a surface, as in sputtering and in the ion step of plasma atomic layer etching", "surface": "bare amorphous HfO₂, then modified (added HCl: 6 in the cell, or 5.0 per nm²)", "kick": "It's given to the group Hf(OH₂), led by its Hf, along the outward normal. All its atoms get the same velocity, whereas a real collision usually hits one. Of a recoil of the Hf alone, only 91% would be the motion of the group as a whole, so its threshold could be quite different.", "series": "Other records change the material, its ending, the modifier, its coverage, the kicked atoms or the angle.", "method": "Born–Oppenheimer molecular dynamics in plane-wave PAW DFT, with r²SCAN in VASP, a cutoff of 400 eV and no dipole correction. It has Γ alone, Gaussian smearing of 0.08 eV, whose free energy it follows, and the PAW files Cl, H, Hf_pv and O.", "search": "The kicked atoms are given one common velocity, and the rest start still, at 0 K. Velocity Verlet moves them on VASP's forces, with no thermostat and a time step that keeps each move under about 0.1 Å. As bonds stretch, the electrons are solved again from spin-polarised starts, and a lower state is taken. A trial near the threshold then goes back to about where that state became the lower. The energy that it still gains is added to the outward motion of the kicked atoms and their ligands. A trial ends once the leading atom has turned back, or has come clear, with whatever it carries, by 2.5 Å more than the covalent radii's sum and at least 4 Å, or by 0.8 Å less once it's over the whole slab and pulled by under 0.2 eV/Å. One that does neither in 1.6 ps or 700 steps, or that nears the slab's next image, counts as not leaving. One that is clear counts as leaving if it has energy to spare. That is its kinetic energy along the normal, less the binding that remains and the numerical drift of the total energy, of which a hot molecule, or one with atoms that weren't kicked, is charged only its rise's share. The binding comes from the slab and the fragment calculated apart, each neutral and as it stands. Kicks are tried until one that takes it off and one that doesn't lie within 6%. That assumes that a stronger kick never does less, which can fail where the atom runs into others or can take them with it. Where that seemed likely, a weaker kick was tried too.", "limits": "This is one site and one direction, and counts only the first flight. What leaves is taken to be neutral, and the electrons stay in their lowest state that was found. Their total spin is free to change, which a real flight may be too quick for, and would then cost more. There are no vibrations, which would spread the threshold, and no spin–orbit coupling, which would lower it for a heavy open-shell atom. It isn't the ion energy at which sputtering begins, since an ion passes on only part of its energy, and that has to be turned outwards.", "check_against_measurements": "Three thresholds in r²SCAN were checked against electron-beam damage. A threshold's largest part is the energy to free an atom, which was checked by 24 elements' cohesive energies, without zero-point or spin–orbit terms. In r²SCAN those are a mean of 0.36 eV (6%) off, and the differences between elements 0.51 eV (25%), of which 94% have the right sign. The three thresholds meet the marks that were set beforehand, and those differences miss theirs, of 20%. Neither check has a surface of this sort, so it's unchecked.", "slab": "Hf₂₈Cl₆H₁₂O₅₉, over 119 Å². The slab was cut from a glass that the learned potential PET-MAD-S 1.6 quenched from the melt, and that r²SCAN+rVV10 relaxed to zero stress. Its lower part is held, and carries three split water molecules. That potential placed the water, and annealed the slab, and r²SCAN+rVV10 then chose among several forms. Of the surface before its modification: This is one patch of 1.2 nm² of one glass, whose sites differ from each other and from other patches'. The modified layer is the lowest, in r²SCAN+rVV10 in our DFT code, of those that learned potentials proposed after 9,818 trial structures. A plasma leaves a layer that is less ordered, and often thicker. Its lattice is r²SCAN+rVV10's, from our DFT code. Its free atoms were relaxed in r²SCAN in VASP, to a largest force of 0.02 eV/Å.", "threshold_in_r²SCAN": {"eV": 30.9, "between_eV": [30.18, 31.64], "found": "as the middle of those two kicks, to within 2.4%", "the_Hf_leaves_just_above_it_as": "HfCl₂O"}, "the_kicked_atoms": {"about": "In r²SCAN, before the kick. Bonds are judged by distance, up to 1.25 times the covalent radii's sum, but none is counted between a compound's cations, and only one for an H on a non-metal. Bader's charges scatter by about 0.1 e between like atoms.", "kicked_mass_Da": 196.5, "depth_of_the_Hf_under_the_highest_atom_Å": 3.51, "bonds_to_the_rest_Å": {"Hf–O": [1.95, 2.02, 2.02, 2.27, 2.5], "Hf–Cl": [2.7]}, "bonds_within_the_group_Å": {"Hf–O": [2.2], "O–H": [0.97, 1.0]}, "in_the_way": "Going straight, a kicked Hf would pass 2.26 Å from Cl 95. They're 2.70 Å apart at rest, and their covalent radii sum to 2.77. That atom is carried off too.", "Bader_charges_e": {"the_kicked_Hf": 2.61, "the_whole_group": 2.63, "mean_of_the_atoms_that_hold_it": {"Cl": -0.7, "O": -1.28}}, "the_slab's_gap_on_these_k_points_eV": 4.29}, "frozen_removal_energy": {"about": "The energy to take the kicked atoms far away with every atom frozen, theirs and the slab's, as single points on the r²SCAN structure. The slab and the free atoms are each neutral, and each the lowest that a few starting spins led to. The other methods start from r²SCAN's electronic states, and only rVV10 has long-range dispersion. Nothing relaxes, so it's more than a desorption energy.", "eV": {"r²SCAN": 24.27, "r²SCAN+rVV10": 24.71, "PBEsol": 24.0, "RPBE": 21.52, "HSE06": 24.5}, "the_methods": "agree that it costs energy", "spread_eV": 3.2, "spread_%_of_r²SCAN's": 13.2, "moments_in_r²SCAN_μB": {"free Hf(OH₂)": 2, "the slab that is left": 4.0}}, "trials_in_r²SCAN": [{"kick_eV": 24.88, "outcome": "the Hf turned back", "after_fs": 482, "steps_calculated": 365, "highest_rise_of_the_group's_centre_Å": 6.14, "drift_of_the_total_energy_%_of_the_kick": 4.9}, {"kick_eV": 29.2, "outcome": "the Hf turned back", "after_fs": 544, "steps_calculated": 478, "highest_rise_of_the_group's_centre_Å": 7.06, "gained_by_changes_of_spin_state_eV": 0.01, "drift_of_the_total_energy_%_of_the_kick": 6.5}, {"kick_eV": 30.18, "outcome": "the Hf turned back", "after_fs": 479, "steps_calculated": 379, "highest_rise_of_the_group's_centre_Å": 6.9, "drift_of_the_total_energy_%_of_the_kick": 4.4}, {"kick_eV": 31.64, "outcome": "HfCl₂O leaves", "kicked_atoms_that_tore_off_the_Hf": ["H₂O"], "others_that_flew_clear_and_were_taken_out": ["H₂O, with 1.09 eV along the normal"], "after_fs": 344, "steps_calculated": 235, "highest_rise_of_the_group's_centre_Å": 8.59, "binding_that_remains_eV": -0.04, "spare_eV": 3.38, "drift_of_the_total_energy_%_of_the_kick": 3.1}, {"kick_eV": 34.28, "outcome": "HfCl₂O(OH₂) leaves", "after_fs": 227, "steps_calculated": 156, "highest_rise_of_the_group's_centre_Å": 7.3, "kinetic_energy_along_the_normal_eV": 10.9, "binding_that_remains_eV": 0.2, "spare_eV": 10.34, "drift_of_the_total_energy_%_of_the_kick": 2.0}], "the_slowest_flight_that_left": {"about": "In r²SCAN, after the kick of 31.64 eV. The rise, the kinetic energy and the pull are along the normal, for the centre of mass of the kicked atoms with any ligands that hung on them, less any that have broken away. Their moment is that within the PAW spheres, which hold only part of it.", "columns": ["fs", "rise_Å", "kinetic_energy_eV", "the_cell's_potential_energy_eV", "pull_back_eV_per_Å", "moment_μB"], "rows": [[10.3, 0.56, 28.75, 2.72, 8.35, 0.0], [19.3, 1.02, 24.56, 6.2, 9.2, 0.0], [29.8, 1.52, 20.42, 9.22, 7.44, 0.0], [41.8, 2.03, 16.94, 11.41, 6.37, 0.0], [55.3, 2.55, 13.79, 13.36, 5.53, 0.0], [68.8, 3.03, 11.61, 14.13, 3.96, 0.0], [83.8, 3.51, 9.01, 15.38, 7.51, 0.0], [103.3, 4.01, 4.92, 14.8, 6.09, 0.0], [127.3, 4.53, 4.8, 14.87, 2.93, 0.0], [151.3, 5.01, 3.86, 14.76, -3.92, 0.0], [176.8, 5.51, 3.14, 16.3, 3.87, 0.0], [205.3, 6.01, 3.1, 17.61, 2.3, 0.0], [235.11, 6.51, 3.09, 17.11, -1.13, 0.0], [263.84, 7.02, 3.42, 18.58, 0.71, 0.0], [290.96, 7.5, 3.23, 17.96, -2.84, 0.0], [315.58, 8.0, 4.11, 19.14, 0.45, 0.0], [341.07, 8.53, 4.16, 19.28, -2.2, 0.0]], "hardest_pull_eV_per_Å": 9.39, "at_a_rise_of_Å": 0.88, "as_HfCl₂O_comes_clear": {"angle_from_the_normal_deg": 31, "kinetic_energy_of_its_sideways_motion_eV": 1.38, "kinetic_energy_of_its_rotation_and_vibration_eV": 2.24, "kinetic_energy_of_the_slab_eV": 4.61, "largest_move_of_an_atom_of_the_slab_Å": 3.96}}, "tests_of_the_method": {"The frozen removal energy in r²SCAN on a shifted 2×2 mesh": {"eV": 24.28, "difference_eV": 0.01, "difference_%": 0.0}}, "structure": {"about": "In Å, with atoms counted from 0.", "cell": [[11.045, 0.0, 0.0], [-0.301, 10.819, 0.0], [0.0, 0.0, 27.5]], "symbols": ["O", "O", "O", "Hf", "Hf", "O", "O", "O", "Hf", "O", "Hf", "Hf", "O", "O", "O", "O", "O", "Hf", "O", "Hf", "Hf", "O", "O", "O", "O", "O", "O", "Hf", "O", "O", "Hf", "O", "Hf", "Hf", "O", "Hf", "O", "O", "O", "Hf", "O", "H", "H", "O", "H", "H", "O", "H", "H", "O", "Hf", "O", "O", "O", "O", "O", "Hf", "Hf", "O", "O", "Hf", "O", "O", "Hf", "O", "O", "O", "O", "Hf", "O", "Hf", "O", "Hf", "O", "O", "O", "O", "Hf", "O", "Hf", "O", "Hf", "Hf", "O", "O", "O", "O", "Hf", "O", "O", "O", "O", "Hf", "H", "H", "Cl", "H", "Cl", "Cl", "Cl", "Cl", "Cl", "H", "H", "H"], "positions": [[4.261, 1.958, 4.916], [9.528, 8.735, 4.066], [10.165, 4.413, 4.75], [1.026, 4.792, 4.981], [-0.088, 9.996, 4.558], [4.146, 7.474, 2.655], [6.901, 8.256, 4.61], [1.971, 3.436, 3.627], [3.057, 7.979, 4.209], [5.046, 4.194, 6.951], [2.333, 1.742, 4.914], [5.618, 2.347, 6.356], [9.872, 0.572, 5.287], [7.57, 2.533, 5.751], [1.544, 9.102, 3.87], [0.983, 5.385, 6.872], [2.018, 6.307, 4.3], [8.725, 8.243, 5.782], [9.403, 6.454, 6.39], [8.717, 4.309, 6.109], [5.617, 9.168, 6.042], [10.53, 9.066, 6.431], [4.279, 2.08, 8.061], [5.564, 0.263, 6.567], [1.72, 0.124, 5.932], [3.958, 7.954, 6.117], [6.887, 7.56, 6.973], [8.797, 1.012, 6.78], [7.66, 9.826, 6.836], [9.74, 2.813, 7.216], [-0.152, 6.857, 7.828], [7.726, 4.499, 7.956], [0.732, 10.249, 7.7], [0.517, 3.438, 7.92], [1.548, 3.061, 6.13], [6.206, 5.764, 7.69], [1.466, 8.172, 7.661], [6.846, 1.814, 8.203], [5.192, 9.052, 8.168], [3.387, 7.977, 8.179], [6.962, 5.309, 5.578], [6.879, 6.044, 4.958], [6.892, 8.544, 3.691], [1.034, 0.885, 3.479], [0.503, 1.544, 3.021], [2.618, 3.776, 3.006], [4.565, 9.685, 4.312], [4.377, 10.627, 4.22], [3.936, 6.808, 2.0], [4.175, 6.167, 8.356], [4.052, 3.938, 8.819], [9.39, 8.095, 8.75], [9.996, 0.179, 8.228], [10.335, 5.06, 8.656], [5.796, 4.385, 9.561], [2.762, 10.173, 8.558], [5.284, 0.353, 8.636], [7.341, 8.718, 8.767], [0.991, 1.5, 8.363], [3.865, 2.815, 10.688], [7.428, 3.217, 9.613], [-0.025, 3.129, 10.274], [0.404, 6.898, 9.993], [5.1, 9.067, 13.179], [6.819, 6.85, 9.436], [0.435, 9.852, 9.721], [4.394, 0.231, 10.47], [6.708, 10.476, 9.565], [10.742, 1.057, 9.973], [8.297, 4.736, 10.763], [10.258, 5.127, 10.63], [8.829, 1.76, 10.195], [2.275, 10.176, 10.594], [2.062, 4.024, 9.18], [6.481, 1.991, 11.034], [7.93, 8.7, 10.824], [2.959, 8.12, 10.28], [10.007, 8.574, 10.665], [5.43, 7.785, 11.606], [7.361, 6.643, 11.35], [5.754, 2.056, 13.87], [7.61, 11.106, 11.292], [4.818, 1.546, 11.941], [1.604, 1.167, 11.042], [9.591, 10.493, 11.274], [6.2, -0.183, 12.425], [0.883, 5.013, 11.815], [1.934, 3.272, 11.107], [9.416, 6.815, 11.586], [3.324, 5.32, 11.132], [3.285, 10.311, 12.651], [0.837, 8.609, 11.962], [1.936, 6.752, 11.394], [4.733, 7.671, 10.934], [2.726, 10.382, 13.441], [2.88, 2.701, 13.43], [0.783, 8.8, 12.909], [7.284, 8.013, 13.761], [4.722, 9.601, 15.453], [3.001, 7.303, 13.603], [6.054, 5.058, 12.778], [8.618, 1.39, 13.462], [4.195, 5.235, 11.573], [6.734, 1.834, 13.883], [5.663, 2.975, 14.17]], "held_atoms": [0, 1, 2, 3, 4, 5, 6, 7, 8, 9, 10, 11, 12, 13, 14, 15, 16, 17, 18, 19, 20, 21, 22, 23, 24, 25, 26, 27, 28, 29, 30, 31, 32, 33, 34, 35, 36, 37, 38, 39, 40, 41, 42, 43, 44, 45, 46, 47, 48], "kicked_atoms": [82, 80, 103, 104], "direction_of_the_kick": [0, 0, 1], "moves_of_over_0.2_Å_by_the_end_of_the_trial_at_31.64_eV": {"O 52": [0.25, -0.19, -0.19], "O 55": [0.38, 0.41, 1.03], "O 58": [0.2, -0.05, 0.0], "O 59": [-0.23, 0.07, -0.18], "Hf 60": [-0.12, -0.22, 0.09], "Hf 63": [-1.1, 0.47, 0.91], "O 66": [-1.37, -0.57, 2.65], "O 71": [-0.09, -0.24, -0.39], "Hf 72": [-0.28, 0.15, 0.75], "O 73": [-0.01, 0.23, -0.12], "O 74": [-0.19, -0.42, -0.22], "O 78": [-0.89, 0.39, 1.12], "Hf 79": [0.22, -0.1, 0.0], "O 80": [3.81, -2.4, 9.58], "Hf 82": [0.75, -3.23, 8.59], "O 83": [-0.19, 0.08, 0.25], "O 85": [0.42, -2.45, 7.13], "O 89": [-0.15, -0.16, 0.59], "O 90": [0.52, -0.98, 3.22], "O 91": [0.12, 0.06, 0.27], "H 93": [0.67, 0.53, 1.34], "H 94": [0.81, -1.66, 3.12], "Cl 95": [3.06, -1.7, 7.31], "H 96": [0.17, -0.06, 0.3], "Cl 97": [-1.8, 3.53, 0.06], "Cl 98": [-0.5, -1.16, 7.01], "Cl 99": [-0.53, -0.18, 0.75], "Cl 100": [0.15, 1.11, 0.44], "Cl 101": [0.71, 1.28, -0.87], "H 103": [3.16, -2.84, 10.2], "H 104": [2.94, -3.35, 9.35]}}, "run_times": ["r²SCAN relaxation in VASP (105 atoms): 784 s on 32 vCPUs (AMD EPYC).", "single point in VASP (r²SCAN), 6 runs (98 to 105 atoms): 106 to 1,827 s each on 32 vCPUs (AMD EPYC, Intel Xeon).", "single points of a free atom or molecule in VASP, in several spin states (r²SCAN), 3 runs (4 to 7 atoms): 197 to 386 s each on 16 vCPUs (AMD EPYC).", "a leg of a r²SCAN trajectory in VASP, 23 runs (105 atoms): 1,920 to 4,888 s each on 32 vCPUs (AMD EPYC, Intel Xeon).", "single points in VASP (r²SCAN, r²SCAN+rVV10, PBEsol, RPBE), 2 runs (101 to 105 atoms): 221 to 900 s each on 32 vCPUs (AMD EPYC).", "single points of a free atom or molecule in VASP, in several spin states (r²SCAN, r²SCAN+rVV10, PBEsol, RPBE) (4 atoms): 412 s on 16 vCPUs (Intel Xeon).", "r²SCAN single point in VASP, with Bader's charges by critic2 (105 atoms): 148 s on 32 vCPUs (Intel Xeon).", "single points in VASP (r²SCAN, HSE06), 2 runs (101 to 105 atoms): 924 to 1,802 s each on 32 vCPUs (AMD EPYC, Intel Xeon).", "single points of a free atom or molecule in VASP, in several spin states (r²SCAN, HSE06) (4 atoms): 662 s on 16 vCPUs (AMD EPYC)."]}